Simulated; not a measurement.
{"formula": "YCuW2O8", "space_group": "P-1", "property": "point defect", "of": {"defect": "Mg on Y's site"}, "method": {"name": "HSE06 supercell at one k-point, with the atoms held where r²SCAN left them after a search in PBEsol, and corrected for its size", "program": "VASP 6.6.1, with our DFT code for the band gap and the permittivities, and pydefect 0.10.1 for the correction", "known_error": "Only two deep acceptors' levels were checked, which were 0.06 and 0.13 eV deeper than measured; it binds localised holes less deeply than our study in r²SCAN, by up to 2 eV in the widest gaps."}, "notes": ["Charges from +1 to −1 were calculated, in a supercell of 72 atoms whose images lie 10.0 Å apart. There, at one mean-value k-point, away from Γ, VASP relaxed eight defect structures with PBEsol, and then, with r²SCAN, the best at each charge that the defect held. A relaxation stops, often at its first step in the second functional, once it is predicted to gain under 4 meV more in the first or 8 meV in the second, and that gain is counted. One that runs out of steps may have up to 50 meV left. The size correction (after Kumagai and Oba) uses a static permittivity of 12 to 23 by axis.", "Only the nearest neighbours are listed, so longer bonds may be left out.", "The remaining notes are on the crystal's structure and ground state.", "A real form can lie above another if it is made at high pressure or temperature. DFT can also misrank two forms, as r²SCAN puts rutile above anatase, and hcp Co above bcc.", "r²SCAN binds monovalent Cu in oxides too weakly against divalent Cu and the metal, by about 0.1 eV for each Cu atom in our test against measurement. So it makes Cu₂O unstable against CuO and Cu, though the real one is stable.", "r²SCAN puts Cu's and Ag's filled d levels too high, so such a compound's gap is typically 0.8 to 1.5 eV too narrow, and can close."], "caution": "Some of these results are doubtful; see the notes after them.", "values": {"host_band_gap_eV": 2.36, "stable_charges": [0, -1], "further_charges_may_be_stable": true, "transition_levels": [{"charges": "0/-1", "above_valence_band_eV": 0.38, "below_conduction_band_eV": 1.98}]}, "structure": {"cell": {"a": 4.999, "b": 6.013, "c": 6.038, "alpha": 109.62, "beta": 91.91, "gamma": 113.13}, "sites": [["Y", "1a", 0, 0, 0], ["Cu", "1f", 0.5, 0, 0.5], ["W", "2i", 0.2439, 0.4799, 0.6714], ["O", "2i", 0.007, 0.255, 0.7868], ["O", "2i", 0.0323, 0.6935, 0.6685], ["O", "2i", 0.457, 0.2958, 0.5242], ["O", "2i", 0.4906, 0.2662, 0.0717]], "relaxed_in": "r²SCAN", "starting_structure": "a calculated one from the Materials Project"}, "ground_state": {"method": "r²SCAN", "program": "our DFT code", "energy_above_hull_meV_per_atom": 21, "magnetic_order": "none"}, "notes_on_the_results": {"notes": ["VASP then ran HSE06 on two of the defect's structures and on the perfect cell, with the atoms held. Those are the states that were stable in r²SCAN or might become so, and the hybrid hasn't tested any other charge. The valence-band top is the perfect cell's highest level, moved by r²SCAN's step from its k-point to the true top, and the gap of 2.4 eV is HSE06's by our DFT code. These values leave out spin–orbit coupling, which narrows the ground state's gap by 0.03 eV.", "As the Fermi level rises through the gap, the defect's charge goes from 0 to −1. (0/−1) lies 0.38 eV above the valence-band top and 1.98 eV below the conduction-band bottom. No positive state was found to be stable in the gap (but no starting structure put a second hole into the first one's distortion).", "Counting from the valence-band top, the study from r²SCAN's energies, in the same gap, has (0/−1) at 0.45 eV. That study's energy at a charge of 0 isn't plain r²SCAN's, whose self-interaction tends to spread a carrier. The trapped hole's energy is taken from its orbital, as calculated in the same structure without that carrier.", "At a charge of −1, it has 6 O at 2.12 to 2.25 Å, where Y had 6 O at 2.27 to 2.30 Å. At a charge of 0, with one unpaired electron and 67% of the atoms' spin on one Cu, it has 6 O at 2.09 to 2.37 Å, where Y had 6 O at 2.27 to 2.30 Å.", "At a charge of 0, HSE06 leaves a force of 1.2 eV/Å, net of any in the perfect cell, on an atom, so that state might gain up to some tenths of an eV by relaxing. With self-interaction taken out, the study in r²SCAN traps a hole 0.45 eV from the valence-band top, at a charge of 0. Methods can differ by half an eV or more on such a carrier, even on one structure.", "The remaining notes are on the crystal's structure and ground state.", "Another structure of this formula, a measured one (COD 2002699) in space group P2/c, lies 6 meV per atom below the crystal."]}, "run_times": {"this_property": ["Our DFT code, r²SCAN single point (12 atoms, 64 k-points): 11 s on 4 vCPUs (Intel Xeon).", "Our DFT code, HSE06 single point with band energies (12 atoms, 120 k-points, bands at 4 k-points): 2.4 min on 16 vCPUs (Intel Xeon).", "Our DFT code, r²SCAN single point with band energies (12 atoms, 150 k-points, bands at 4 k-points): 19 s on 4 vCPUs (Intel Xeon).", "Our DFT code, r²SCAN DFPT Γ-point phonons, permittivity and Born charges with their ground state (12 atoms, 120 k-points, further k-points of its own for the field's response): 53 s on 16 vCPUs (AMD EPYC).", "pydefect, finite-size charge corrections, 13 runs: 1 to 4 s each on 4 vCPUs, summing to 31 s.", "Its runs, timed or not, include those on the perfect crystal, and the semilocal search for the defect's structures."]}}